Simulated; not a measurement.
{"subject": "HfS₂ with Re on 11.1% of the Hf sites (1.7×10²¹ cm⁻³)", "series": ["Dopants on 11.1% of the Hf sites of HfS₂ (1.7×10²¹ cm⁻³)", "Re on Hf in HfS₂"], "host": {"name": "HfS₂", "space_group": "P-3m1", "conventional_vectors_ang": {"a": [1.815, -3.144, 0.0], "b": [1.815, 3.144, 0.0], "c": [0.0, 0.0, 5.88]}, "about": "Its lattice was relaxed beforehand in our DFT code, with r²SCAN+rVV10. It's the bulk layered crystal, and not a monolayer. Where the cell has several layers, only one holds a dopant.", "conduction_edge_at": "L", "valence_edge_at": "a point 0.17 Å⁻¹ from Γ"}, "cell": {"about": "One neutral dopant in a periodic cell with the undoped lattice, so the dopants form an ordered array, all of them substitutional, with no pairs, clusters or compensating defects. It doesn't show whether so much can be dissolved, or how much of it would be active in a real sample. In particular, one neutral dopant can't form a negative DX centre by taking another's electron.", "formula": "Hf8S18Re", "nearest_dopants_apart_ang": 8.6, "vectors_ang": [[0.0, 6.288, 5.88], [5.446, 3.144, -5.88], [-5.446, 3.144, -5.88]]}, "structure": {"method": "r²SCAN+rVV10 in VASP 6.6.1 (our patched build), on a k-mesh of 3×3×3, through Γ, with our own optimiser. PBEsol first relaxed 7 starts with no symmetry in a cell of 72 atoms: the dopant on its site, with its neighbours moved out or in, with a bond broken in either of two ways, and shaken. r²SCAN+rVV10 then relaxed the lowest few there, each with the symmetry that it nearly had, and the best once more with no symmetry and a bond stretched. The lowest, and up to three others that might be lower at this concentration, were then relaxed in this cell. A form with less symmetry is taken only if it's lower by about 0.03 eV. In r²SCAN+rVV10, a dopant whose valence differs from the replaced atom's began with a moment, and unless one is given lost it, or was lower without it. A hybrid's own relaxation, which wasn't run, might trap a carrier that this leaves free.", "known_error": "The search can miss a lower form for a dopant with two or more spare electrons. ", "site": "Hf site, beside 6 S", "point_group": "-3m", "keeps_the_site's_symmetry": true, "dopant's_move_ang": 0.0, "bonds_ang": ["S 2.464", "S 2.464", "S 2.464", "S 2.464", "S 2.464", "S 2.464"], "moment_bohr_magnetons": 3.0, "the_replaced_atom's_bonds_ang": ["S 2.539", "S 2.539", "S 2.539", "S 2.539", "S 2.539", "S 2.539"], "atoms_near_the_dopant_ang": ["Re 0.000 0.000 0.000", "S 0.000 2.016 1.417", "S 0.000 -2.016 -1.417", "S -1.746 1.008 -1.417", "S 1.746 1.008 -1.417", "S 1.746 -1.008 1.417", "S -1.746 -1.008 1.417", "Hf 3.604 0.000 0.000", "Hf -3.604 0.000 0.000", "Hf -1.802 3.122 0.000", "Hf 1.802 3.122 0.000", "Hf 1.802 -3.121 0.000", "Hf -1.802 -3.121 0.000"]}, "lattice_strain": {"method": "r²SCAN+rVV10 in VASP 6.6.1 (our patched build): the doped cell's stress, less the undoped cell's and corrected for the plane waves' cutoff and the forces left on its atoms, over the host's stiffness. This is the strain that would free the cell, to first order, averaged over the dopant's orientations. It includes the free carriers' own effect. The bands below are at the undoped lattice, and the gap's further change is the undoped host's under this strain, in r²SCAN+rVV10.", "known_error": "Against measured lattices, for 17 dopants in Si, Ge, diamond, GaAs, GaSb and two oxides, the median error in the strain over the dopants' density was 0.25 Å³, or 9%, with every sign right, which passed our check. In those oxides, Nb's in SrTiO₃ was 1% too large, and Sn's in In₂O₃ 37% too small. It has no layered host.", "mean_linear_strain_percent": -0.494, "by_axis_percent": {"across c": -0.735, "along c": -0.012}, "linear_strain_over_the_dopants'_density_ang3": -2.98, "gap's_further_change_eV": -0.051}, "bands": {"method": "Each method is a self-consistent run in VASP 6.6.1 (our patched build) on the structure above, with a Gaussian smearing of 0.08 eV and no spin–orbit coupling. Our own script unfolds its orbitals by projecting them on the host's Bloch states. A doped cell's band edge is where most of the weight of the host's edge state has gone, so the dopant's own states may lie in the gap beyond it. Where the dopant splits degenerate states, an edge or valley is the mean of those that fold onto one k-point of the cell. Changes are from the same cell with no dopant, and an edge's own shift is against the mean potential at the cores of the host's atoms beyond the dopant's neighbours. A share on an atom is that of the weight within all the atoms' spheres. Carriers count as free where over half of their orbital (or 35%, if that gives a whole number of them) lies on the host's few states nearest the edge, or nearly all on its nearest dozen, and the edge itself holds some. Two filled orbitals that share one such state evenly count as one. The plane waves reach 330 eV, with the PAW files Hf_pv, Re_pv and S_GW. Levels are from the doped cell's valence edge, and their ranges are over the k-points that were run. The dopant's own are the states with over a quarter of their weight on it, within the energies that were looked at.", "known_error": "Which of a dopant's carriers are bound, and its own levels, weren't checked against measurements, and one dopant in a cell can't be a mixture of charge states. Mo on 6.25% of In₂O₃'s In sites has no free electrons here in HSE06, though measured Mo-doped films have 2 to 5×10²⁰ cm⁻³. In our tests on F in ZnO and Al in Si, a cutoff of 620 eV with finer grids moved the meta-GGAs' change of gap, Fermi level and mass by at most 1%. For Al in 54 atoms of Si, a finer k-mesh moved HSE06's by 3%, 1% and under 1%. The array's shape matters. For 147 dopants in two shapes of cell, scaled to one concentration, r²SCAN's change of gap differed by a median of 0.012 eV (28% of it), and for one in ten by over 0.04 eV, or more than its own size. ", "HSE06, a screened hybrid": {"k_mesh": "2×2×2, shifted off Γ", "spin": "It was started with a moment, and the array's moments are all parallel. An edge's level is the two spins' mean.", "outcome": "It gives no free carriers.", "moment_bohr_magnetons": {"cell": 3.0, "in_the_dopant's_sphere": 2.23, "in_its_neighbours'": 0.18}, "undoped_gap_eV": 1.851, "gap_change_eV": 0.001, "conduction_edge": {"shift_eV": 0.002, "weight_kept_percent": 76, "on_the_dopant_percent": 20.0, "split_in_the_majority_spin_between": [{"shift_eV": -2.451, "weight_percent": 16}, {"shift_eV": 0.21, "weight_percent": 76}], "minority_spin_over_majority_eV": -0.415}, "valence_edge": {"shift_eV": 0.001, "weight_kept_percent": 99, "on_the_dopant_percent": 0.3, "minority_spin_over_majority_eV": 0.045}, "gap_between_the_cell's_filled_and_empty_bands_at_the_k_points_run_eV": 1.623, "conduction_band_at_the_level_that_one_electron_for_each_dopant_would_reach": {"slope_over_the_undoped_band's": 0.95, "at_each_pair_of_k_points": [0.95, 0.96, 0.95, 0.95], "with_only_the_seven_nearest_put_down_to_the_array": 0.91, "with_the_array's_own_slowing": 0.89, "weight_kept_percent": 75, "on_the_dopant_percent": 22.0, "mostly_in_its_shell": "d", "on_the_replaced_atom_when_undoped_percent": 8.3}, "energies_looked_at_eV": [-0.9, 4.7], "notes": ["The cell's own gap is narrower than that between these edges, since other states lie between them."]}, "r²SCAN, a meta-GGA": {"k_mesh": "6×6×6, shifted off Γ", "spin": "It was started with a moment, and the array's moments are all parallel. An edge's level is the two spins' mean.", "outcome": "It gives no free carriers.", "moment_bohr_magnetons": {"cell": 3.0, "in_the_dopant's_sphere": 2.14, "in_its_neighbours'": 0.25}, "undoped_gap_eV": 1.388, "gap_change_eV": -0.025, "conduction_edge": {"shift_eV": -0.024, "weight_kept_percent": 73, "on_the_dopant_percent": 23.0, "split_in_the_majority_spin_between": [{"shift_eV": -1.767, "weight_percent": 10}, {"shift_eV": -1.71, "weight_percent": 10}, {"shift_eV": 0.201, "weight_percent": 73}], "minority_spin_over_majority_eV": -0.451}, "valence_edge": {"shift_eV": 0.001, "weight_kept_percent": 97, "on_the_dopant_percent": 0.7, "minority_spin_over_majority_eV": 0.035}, "gap_between_the_cell's_filled_and_empty_bands_at_the_k_points_run_eV": 1.029, "conduction_band_at_the_level_that_one_electron_for_each_dopant_would_reach": {"slope_over_the_undoped_band's": 0.95, "at_each_pair_of_k_points": [0.95, 0.95, 0.95, 0.94], "with_only_the_seven_nearest_put_down_to_the_array": 0.89, "with_the_array's_own_slowing": 0.86, "weight_kept_percent": 69, "on_the_dopant_percent": 25.0, "mostly_in_its_shell": "d", "on_the_replaced_atom_when_undoped_percent": 8.2}, "dopant's_own_levels": [{"shell": "d", "lies": "in the valence band", "spin": "majority", "mean_eV": -0.13, "range_eV": [0.11], "on_the_dopant_percent": 45}, {"shell": "d", "lies": "in the conduction band", "spin": "minority", "mean_eV": 1.46, "range_eV": [1.15, 1.73], "filled_percent": 0, "on_the_dopant_percent": 54}], "energies_looked_at_eV": [-1.0, 4.0], "notes": ["The cell's own gap is narrower than that between these edges, since other states lie between them."]}, "TASK, a meta-GGA made for band gaps": {"k_mesh": "6×6×6, shifted off Γ", "spin": "It was started with a moment, and the array's moments are all parallel. An edge's level is the two spins' mean.", "outcome": "It gives no free carriers.", "moment_bohr_magnetons": {"cell": 3.0, "in_the_dopant's_sphere": 2.42, "in_its_neighbours'": 0.09}, "undoped_gap_eV": 1.941, "gap_change_eV": -0.017, "conduction_edge": {"shift_eV": -0.012, "weight_kept_percent": 76, "on_the_dopant_percent": 22.0, "split_in_the_majority_spin_between": [{"shift_eV": -2.306, "weight_percent": 8}, {"shift_eV": -2.248, "weight_percent": 9}, {"shift_eV": 0.194, "weight_percent": 76}], "minority_spin_over_majority_eV": -0.41}, "valence_edge": {"shift_eV": 0.005, "weight_kept_percent": 96, "on_the_dopant_percent": 0.9, "minority_spin_over_majority_eV": 0.018}, "gap_between_the_cell's_filled_and_empty_bands_at_the_k_points_run_eV": 1.613, "conduction_band_at_the_level_that_one_electron_for_each_dopant_would_reach": {"slope_over_the_undoped_band's": 0.94, "at_each_pair_of_k_points": [0.94, 0.94, 0.94, 0.93], "with_only_the_seven_nearest_put_down_to_the_array": 0.89, "with_the_array's_own_slowing": 0.86, "weight_kept_percent": 73, "on_the_dopant_percent": 24.0, "mostly_in_its_shell": "d", "on_the_replaced_atom_when_undoped_percent": 8.4}, "dopant's_own_levels": [{"shell": "d", "lies": "in the valence band", "spin": "majority", "mean_eV": -0.13, "range_eV": [-0.45, 0.1], "on_the_dopant_percent": 43}, {"shell": "d", "lies": "in the conduction band", "spin": "minority", "mean_eV": 2.05, "range_eV": [1.73, 2.31], "filled_percent": 0, "on_the_dopant_percent": 54}], "energies_looked_at_eV": [-1.0, 4.6], "notes": ["The cell's own gap is narrower than that between these edges, since other states lie between them."]}, "LAK, a meta-GGA made for gaps and bonding": {"k_mesh": "6×6×6, shifted off Γ", "spin": "It was started with a moment, and the array's moments are all parallel. An edge's level is the two spins' mean.", "outcome": "It gives no free carriers.", "moment_bohr_magnetons": {"cell": 3.0, "in_the_dopant's_sphere": 2.33, "in_its_neighbours'": 0.17}, "undoped_gap_eV": 1.619, "gap_change_eV": 0.022, "conduction_edge": {"shift_eV": 0.022, "weight_kept_percent": 76, "on_the_dopant_percent": 17.0, "split_in_the_majority_spin_between": [{"shift_eV": -2.082, "weight_percent": 14}, {"shift_eV": 0.19, "weight_percent": 76}], "minority_spin_over_majority_eV": -0.334}, "valence_edge": {"shift_eV": 0.001, "weight_kept_percent": 98, "on_the_dopant_percent": 0.4, "minority_spin_over_majority_eV": 0.025}, "gap_between_the_cell's_filled_and_empty_bands_at_the_k_points_run_eV": 1.462, "conduction_band_at_the_level_that_one_electron_for_each_dopant_would_reach": {"slope_over_the_undoped_band's": 0.96, "at_each_pair_of_k_points": [0.96, 0.96, 0.96, 0.96], "with_only_the_seven_nearest_put_down_to_the_array": 0.92, "with_the_array's_own_slowing": 0.9, "weight_kept_percent": 79, "on_the_dopant_percent": 19.0, "mostly_in_its_shell": "d", "on_the_replaced_atom_when_undoped_percent": 8.4}, "dopant's_own_levels": [{"shell": "d", "lies": "in the valence band", "spin": "majority", "mean_eV": -0.24, "range_eV": [-0.54, 0.01], "on_the_dopant_percent": 40}, {"shell": "d", "lies": "in the conduction band", "spin": "minority", "mean_eV": 1.86, "range_eV": [1.49, 2.42], "filled_percent": 0, "on_the_dopant_percent": 46}, {"shell": "d", "lies": "in the conduction band", "spin": "minority", "mean_eV": 3.35, "range_eV": [3.13, 3.74], "filled_percent": 0, "on_the_dopant_percent": 34}], "energies_looked_at_eV": [-1.0, 4.2], "notes": ["The cell's own gap is narrower than that between these edges, since other states lie between them."]}}, "run_times": ["PBEsol relaxation of a doped cell in VASP, 7 runs (72 atoms): 909 to 2,208 s each on 16 vCPUs (AMD EPYC, Intel Xeon).", "r²SCAN+rVV10 relaxation of a doped cell in VASP, 3 runs (72 atoms): 1,878 to 5,922 s each on 32 vCPUs (AMD EPYC, Intel Xeon).", "r²SCAN+rVV10 relaxation of a doped cell in VASP (27 atoms): 320 s on 16 vCPUs (AMD EPYC).", "r²SCAN+rVV10 stress of the doped cell in VASP (27 atoms): 1,752 s on 16 vCPUs (Intel Xeon).", "r²SCAN+rVV10 stress of the undoped cell in VASP (27 atoms): 596 s on 16 vCPUs (Intel Xeon).", "r²SCAN bands of the doped cell in VASP (27 atoms): 770 s on 32 vCPUs (AMD EPYC).", "r²SCAN bands of the undoped cell in VASP (27 atoms): 226 s on 32 vCPUs (Intel Xeon).", "TASK bands of the doped cell in VASP (27 atoms): 669 s on 32 vCPUs (AMD EPYC).", "TASK bands of the undoped cell in VASP (27 atoms): 229 s on 32 vCPUs (AMD EPYC).", "LAK bands of the doped cell in VASP (27 atoms): 490 s on 32 vCPUs (AMD EPYC).", "LAK bands of the undoped cell in VASP (27 atoms): 255 s on 32 vCPUs (AMD EPYC).", "HSE06 bands of the doped cell in VASP (27 atoms): 1,182 s on 32 vCPUs (AMD EPYC).", "HSE06 bands of the undoped cell in VASP (27 atoms): 306 s on 32 vCPUs (Intel Xeon)."]}